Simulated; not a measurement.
{"formula": "Ti2MnCoRh2Al2", "space_group": "P-4m2", "property": "magnetic moments under pressure", "method": {"name": "r²SCAN, from cells of slightly less and more volume with the shape and atoms relaxed, at 0 K", "program": "dft", "known_error": "In our tests of r²SCAN on three strongly magnetic metals, the net moment's fall with pressure was within 12% of the measured one in two of them, but three times too small in YFe₂, and in 29 crystals whose d ln m/d ln V was 1 or more, another meta-GGA found no magnetic order in half, and typically differed by a factor of two in the rest."}, "notes": ["The remaining notes are on the crystal's structure and ground state.", "r²SCAN puts the magnetic metals Cr, Fe and Co too low in energy beside many of their compounds, so one that has been made can seem unstable, most of all where that element is among its competing phases.", "r²SCAN can give a metal moments that are too large, or that the real one lacks, and can choose the wrong order."], "values": {"log_moment_slope_with_log_volume": 1.48, "hydrostatic_bulk_modulus_GPa": 146}, "structure": {"cell": {"a": 4.251, "c": 6.108}, "sites": [["Ti", "2g", 0, 0.5, 0.257], ["Mn", "1a", 0, 0, 0], ["Co", "1c", 0.5, 0.5, 0.5], ["Rh", "1b", 0.5, 0.5, 0], ["Rh", "1d", 0, 0, 0.5], ["Al", "2g", 0, 0.5, 0.7414]], "relaxed_in": "r²SCAN", "starting_structure": "a calculated one from the Open Quantum Materials Database"}, "ground_state": {"method": "r²SCAN", "program": "dft", "energy_above_hull_meV_per_atom": 5, "magnetic_order": "ferrimagnetic"}, "notes_on_the_results": {"notes": ["With 2% less and more volume (steps of 0.02 in ln V), and the shape and atoms relaxed, in the same magnetic order, the pressure changes by +2.82 and −3.02 GPa, which is a bulk modulus of 146 GPa. Each 1% of volume changes a by 0.28% and c by 0.44%.", "The integral of the spin density's size, which is 0.78 μB per atom, changes by −3.52% when squeezed and by +2.39% when stretched, so d ln m/d ln V is 1.48. The net moment changes by −0.272 and +0.107 μB per formula unit."]}, "run_times": {"this_property": ["r²SCAN relaxation in a fixed cell, 7 runs (8 atoms, 768 k-points, spin-polarised): from 22 s (1 step) to 45 s (3 steps) on 16 vCPUs (Intel Xeon), summing to 4.0 min."]}}